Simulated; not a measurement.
{"formula": "Sr3Al3N5", "space_group": "P-1", "property": "lattice thermal conductivity", "of": {"temperature_K": 600}, "method": {"name": "the phonons' Boltzmann equation with three-phonon, four-phonon and isotope scattering, and wave-like tunnelling between branches, on forces from r²SCAN", "program": "The DFT code, phono3py 4.13 and FourPhonon 1.3, with our own scripts for the force constants", "known_error": "In our test of r²SCAN near 300 K on 44 crystals that are bonded in three dimensions, it lay typically 13% above single crystals' measured values and 50% above polycrystals', and one in ten was off by a factor of 2."}, "notes": ["The crystal is taken as perfectly ordered, and any mixing of its elements on one kind of site, as in a solid solution, would usually lower the conductivity, and greatly if their masses differ widely.", "The conductivity is a mean over directions, for the perfect lattice as it is at 0 K, whether or not that survives to this temperature.", "The force constants were fitted to the forces in 142 randomly displaced supercells, with Born charges found by perturbation theory with r²SCAN.", "The strongest bonds set the cubic forces' share, which says little of a loosely held atom.", "The carriers' medians are weighted by the heat that each mode carries, and that of the free path needn't be the product of the other two. These medians follow whichever modes still carry the heat, so more scattering can raise them.", "Branches are counted from the lowest at each wavevector.", "The phonons' mesh has 315 wavevectors, and a listed mode's share of the heat is that of all its equivalent wavevectors together. The modes nearest Γ also stand for the longer waves that the mesh misses, so their shares, and those of the lowest frequencies, depend on the mesh.", "Tunnelling between branches is in the conductivity, and is left out of the shares of the heat and of the medians.", "An element's sites are numbered in the order in which the structure lists them.", "Wavevectors q are in the reciprocal axes of the conventional cell.", "The remaining notes are on the crystal's structure and ground state.", "The gap in r²SCAN is typically 20 to 30% too narrow, by our tests."], "structure": {"cell": {"a": 5.729, "b": 7.249, "c": 8.57, "alpha": 108.91, "beta": 102.72, "gamma": 96.12}, "sites": [["Sr", "2i", 0.1638, 0.1556, 0.2083], ["Sr", "2i", 0.1693, 0.3582, 0.8787], ["Sr", "2i", 0.3115, 0.9229, 0.6085], ["Al", "2i", 0.2006, 0.4615, 0.5758], ["Al", "2i", 0.3891, 0.6144, 0.2912], ["Al", "2i", 0.4104, 0.8178, 0.9735], ["N", "2i", 0.1236, 0.5516, 0.387], ["N", "2i", 0.2706, 0.0194, 0.9111], ["N", "2i", 0.2815, 0.7197, 0.1213], ["N", "2i", 0.3249, 0.225, 0.5317], ["N", "2i", 0.4487, 0.6081, 0.7818]], "relaxed_in": "r²SCAN", "starting_structure": "a calculated one from the Materials Project"}, "values": {"conductivity_W_per_m_K": 2.9, "conductivity_by_axis_W_per_m_K": {"a": 2.9, "b": 2.8, "c": 3.2}, "principal_conductivities_W_per_m_K": [2.6, 2.7, 3.4], "isotopically_pure_conductivity_W_per_m_K": 2.9, "conductivity_in_100_nm_grains_W_per_m_K": 2.2, "conductivity_by_axis_within_one_100_nm_grain_W_per_m_K": {"a": 2.2, "b": 2.1, "c": 2.5}, "frequency_below_which_heat_is_carried_in_100_nm_grains_cm-1": {"50%": 65, "90%": 395}, "percent_of_heat_by_the_lowest_three_branches_in_100_nm_grains": 56, "lattice_thermal_diffusivity_mm2_per_s": 1.1, "isochoric_heat_capacity_MJ_per_m3_K": 2.6, "heat_carriers": {"median_free_path_nm": 37, "median_speed_km_per_s": 3.4, "median_lifetime_ps": 8.0, "percent_of_heat_capacity_that_carries_half_the_heat": 0.28}, "frequency_below_which_heat_is_carried_cm-1": {"50%": 56, "90%": 342}, "percent_of_heat_by_frequency_cm-1": {"0 to 50": 43, "50 to 100": 31, "100 to 150": 6, "150 to 200": 3, "200 to 250": 2, "250 to 300": 3, "300 to 350": 3, "350 to 400": 3, "400 to 450": 2, "450 to 500": 1, "over 500": 4}, "percent_of_heat_by_branch": {"1": 22, "2": 24, "3": 22, "4": 2, "5": 3, "6": 1, "7 to 66": 25}, "modes_that_carry_the_most_heat": [{"branch": 3, "at": "q = (0, 0, 1/5)", "equivalent_wavevectors": 2, "frequency_cm-1": 56, "speed_km_per_s": 6.6, "lifetime_ps": 14, "percent_of_heat": 4.3}, {"branch": 3, "at": "q = (0, 1/7, 0)", "equivalent_wavevectors": 2, "frequency_cm-1": 48, "speed_km_per_s": 6.5, "lifetime_ps": 16, "percent_of_heat": 4.0}, {"branch": 2, "at": "q = (1/9, 0, 0)", "equivalent_wavevectors": 2, "frequency_cm-1": 25, "speed_km_per_s": 4.2, "lifetime_ps": 36, "percent_of_heat": 3.6}, {"branch": 3, "at": "q = (0, 1/7, −1/5)", "equivalent_wavevectors": 2, "frequency_cm-1": 60, "speed_km_per_s": 6.3, "lifetime_ps": 12, "percent_of_heat": 3.2}, {"branch": 1, "at": "q = (1/9, 0, 0)", "equivalent_wavevectors": 2, "frequency_cm-1": 23, "speed_km_per_s": 3.7, "lifetime_ps": 38, "percent_of_heat": 3.0}, {"branch": 2, "at": "q = (0, 1/7, 0)", "equivalent_wavevectors": 2, "frequency_cm-1": 31, "speed_km_per_s": 4.4, "lifetime_ps": 25, "percent_of_heat": 3.0}, {"branch": 3, "at": "q = (1/9, 0, 0)", "equivalent_wavevectors": 2, "frequency_cm-1": 44, "speed_km_per_s": 6.1, "lifetime_ps": 14, "percent_of_heat": 2.9}, {"branch": 1, "at": "q = (0, 1/7, −1/5)", "equivalent_wavevectors": 2, "frequency_cm-1": 30, "speed_km_per_s": 3.5, "lifetime_ps": 26, "percent_of_heat": 2.3}], "heat_capacity_weighted_anharmonic_linewidth_percent_of_frequency": 2.9, "cubic_forces_at_classical_thermal_displacements_percent_of_harmonic": 20, "four_phonon_percent_of_heat_carrying_phonons_scattering": 10, "tunnelling_percent_of_conductivity": 21}, "ground_state": {"method": "r²SCAN", "program": "dft", "energy_above_hull_meV_per_atom": 0, "magnetic_order": "none"}, "notes_on_the_results": {"notes": ["The direction of the lowest principal value lies 27° from the normal to a and c.", "The conductivity would be 10% higher without four-phonon scattering, and unchanged in the relaxation-time approximation.", "Our own correction for the longest sound waves, which phono3py's mesh samples poorly, gives 16% of the conductivity.", "The grains' walls are taken to scatter every phonon. The conductivity in grains includes 0.60 W/(m K) of tunnelling, which was calculated again with the walls' scattering added to the modes' widths. The values by axis within one grain include tunnelling.", "Tunnelling isn't calculated again for the mean values without four-phonon scattering and with one isotope of each element, but is held at 0.60 W/(m K).", "By the fitted force constants, the lowest optical mode at Γ is 72 cm⁻¹, with 81% of its kinetic energy on Sr (52% on Sr3 and 15% on Sr2); and the lowest mode of the waves that double the cell, at q = (1/2, 0, 0), is 52 cm⁻¹, with 90% of its kinetic energy on Sr (51% on Sr3 and 32% on Sr1). A mode can be low because its atoms are heavy, so these shares needn't show which atom is held most loosely.", "A separate calculation of its harmonic spectrum, by frozen waves, found no imaginary mode at its own wavevectors."]}, "run_times": {"this_property": ["Drawing of randomly displaced supercells: 5 s on 4 vCPUs (AMD EPYC).", "r²SCAN single point, 120 runs: from 7 s (66 atoms, 6 k-points) to 24 s (110 atoms, 6 k-points) on 16 vCPUs (AMD EPYC), summing to 25 min.", "r²SCAN single point, 26 runs: from 18 s to 37 s (both of those: 66 atoms, 4 k-points) on 4 vCPUs (AMD EPYC), summing to 10 min.", "r²SCAN DFPT permittivity and Born charges with their ground state (22 atoms, 54 k-points, further k-points of its own for the field's response): 31 s on 16 vCPUs (AMD EPYC).", "phono3py and FourPhonon, phonon Boltzmann transport with three-phonon scattering and randomly sampled four-phonon processes, after a fit of force constants to given forces (22 atoms, 315 three-phonon q-points): 20 min on 16 vCPUs (AMD EPYC).", "Together these used 13 vCPU-hours."]}}